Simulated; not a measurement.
{"formula": "LiCdP", "space_group": "F-43m", "property": "formation and cohesive energy", "units": {"formation energy": "eV per atom", "cohesive energy": "eV per atom"}, "notes": ["These energies are for 0 K, without zero-point motion, and without spin–orbit coupling unless their method names it.", "The starting structure is a calculated one from the Open Quantum Materials Database, with 3 atoms in the primitive cell.", "A method without structure_from relaxed the crystal itself. Its time sums all of its runs on this crystal, with any search of magnetic orders. A method with structure_from starts from that ground state, whose runs its time leaves out, and so does one with relaxed_again_from, which then relaxes the crystal by its own method. Runs on elements and free atoms, which many crystals share, are mostly left out too. Machines differ, so like runs' times can differ severalfold. K-points are counted before symmetry."], "calculated": {"the local density approximation": [{"method": "LDA", "program": "our DFT code", "notes": ["Its PAW files were made for PBE, and in tests two programs' LDA formation energies typically differed by 0.01 eV per atom, and by 0.02 in oxides."], "values": {"formation energy": -0.499}, "vCPU_hours": 0.034, "longest_run": "Our DFT code, LDA relaxation (3 atoms, 7×7×7 k-mesh, 4 steps): 4 s on 4 vCPUs (AMD EPYC)"}], "GGAs": [{"method": "AM05", "program": "VASP 6.6.1", "values": {"formation energy": -0.454}}, {"method": "BLYP", "program": "our DFT code", "values": {"formation energy": -0.54}, "vCPU_hours": 0.043, "longest_run": "Our DFT code, BLYP relaxation (3 atoms, 7×7×7 k-mesh, 5 steps): 5 s on 4 vCPUs (AMD EPYC)"}, {"method": "PBE", "program": "VASP 6.6.1", "values": {"formation energy": -0.484}}, {"method": "PBE", "program": "our DFT code", "values": {"formation energy": -0.486}, "vCPU_hours": 0.031, "longest_run": "Our DFT code, PBE relaxation (3 atoms, 7×7×7 k-mesh, 5 steps): 4 s on 4 vCPUs (AMD EPYC)"}, {"method": "PBEsol", "program": "our DFT code", "values": {"formation energy": -0.476}, "vCPU_hours": 0.032, "longest_run": "Our DFT code, PBEsol single point with band energies (3 atoms, 432 k-points, bands at 83 k-points): 5 s on 4 vCPUs (AMD EPYC)"}, {"method": "PBEsol", "program": "VASP 6.6.1", "values": {"formation energy": -0.473}}, {"method": "revPBE", "program": "our DFT code", "values": {"formation energy": -0.473}, "vCPU_hours": 0.032, "longest_run": "Our DFT code, revPBE relaxation (3 atoms, 7×7×7 k-mesh, 5 steps): 5 s on 4 vCPUs (AMD EPYC)"}, {"method": "RPBE", "program": "our DFT code", "values": {"formation energy": -0.469}, "vCPU_hours": 0.03, "longest_run": "Our DFT code, RPBE relaxation (3 atoms, 7×7×7 k-mesh, 5 steps): 4 s on 4 vCPUs (AMD EPYC)"}], "GGAs with dispersion forces": [{"method": "BEEF-vdW", "program": "VASP 6.6.1", "values": {"formation energy": -0.466}}, {"method": "optB86b-vdW", "program": "VASP 6.6.1", "values": {"formation energy": -0.477}}, {"method": "optB88-vdW", "program": "VASP 6.6.1", "values": {"formation energy": -0.51}}, {"method": "PBE+D3", "program": "our DFT code", "values": {"formation energy": -0.493}, "vCPU_hours": 0.032, "longest_run": "Our DFT code, PBE+D3 relaxation (3 atoms, 7×7×7 k-mesh, 4 steps): 4 s on 4 vCPUs (AMD EPYC)"}, {"method": "rev-vdW-DF2", "program": "VASP 6.6.1", "values": {"formation energy": -0.479}}, {"method": "revPBE+D3", "program": "our DFT code", "values": {"formation energy": -0.481}, "vCPU_hours": 0.038, "longest_run": "Our DFT code, revPBE+D3 relaxation (3 atoms, 7×7×7 k-mesh, 5 steps): 4 s on 4 vCPUs (AMD EPYC)"}, {"method": "rVV10", "program": "VASP 6.6.1", "values": {"formation energy": -0.475}}, {"method": "vdW-DF-cx", "program": "VASP 6.6.1", "values": {"formation energy": -0.458}}, {"method": "vdW-DF2", "program": "VASP 6.6.1", "values": {"formation energy": -0.497}}, {"method": "vdW-DF3-opt2", "program": "VASP 6.6.1", "values": {"formation energy": -0.477}}], "meta-GGAs": [{"method": "LAK", "program": "VASP 6.6.1", "values": {"formation energy": -0.57}}, {"method": "MS2", "program": "VASP 6.6.1", "values": {"formation energy": -0.455}}, {"method": "r²SCAN", "program": "our DFT code", "values": {"formation energy": -0.571, "cohesive energy": 2.58}, "vCPU_hours": 0.033, "longest_run": "Our DFT code, r²SCAN single point (3 atoms, 9×9×9 k-mesh): 6 s on 4 vCPUs (Intel Xeon)"}, {"method": "r²SCAN", "program": "VASP 6.6.1", "values": {"formation energy": -0.572, "cohesive energy": 2.59}}, {"method": "r²SCAN", "program": "ABINIT 10.8.3", "values": {"formation energy": -0.574}}, {"method": "r²SCAN+D3", "program": "our DFT code", "values": {"formation energy": -0.581}, "vCPU_hours": 0.032, "longest_run": "Our DFT code, r²SCAN+D3 single point (3 atoms, 6×6×6 k-mesh, spin-polarised): 4 s on 4 vCPUs (AMD EPYC)"}, {"method": "r²SCAN+D4", "program": "our DFT code", "values": {"formation energy": -0.565}, "vCPU_hours": 0.03, "longest_run": "Our DFT code, r²SCAN+D4 single point with band energies (3 atoms, 6×6×6 k-mesh, bands at 45 k-points): 5 s on 4 vCPUs (AMD EPYC)"}, {"method": "r²SCAN+rVV10", "program": "our DFT code", "values": {"formation energy": -0.555, "cohesive energy": 2.72}, "vCPU_hours": 0.028, "longest_run": "Our DFT code, r²SCAN+rVV10 single point (3 atoms, 6×6×6 k-mesh, spin-polarised): 4 s on 4 vCPUs (AMD EPYC)"}, {"method": "SCAN", "program": "VASP 6.6.1", "values": {"formation energy": -0.557}}], "hybrid functionals": [{"method": "B3LYP", "program": "our DFT code", "values": {"formation energy": -0.607}, "vCPU_hours": 0.12, "longest_run": "Our DFT code, B3LYP relaxation (3 atoms, 5×5×5 k-mesh, 4 steps): 10 s on 16 vCPUs (Intel Xeon)"}, {"method": "HSE06", "program": "our DFT code", "values": {"formation energy": -0.545}, "vCPU_hours": 0.21, "longest_run": "Our DFT code, HSE06 relaxation (3 atoms, 5×5×5 k-mesh, 2 steps): 23 s on 16 vCPUs (Intel Xeon)"}, {"method": "HSE06", "program": "VASP 6.6.1", "values": {"formation energy": -0.546}}, {"method": "HSE06+D3", "program": "our DFT code", "values": {"formation energy": -0.562}, "vCPU_hours": 0.1, "longest_run": "Our DFT code, HSE06+D3 relaxation (3 atoms, 5×5×5 k-mesh, 5 steps): 8 s on 16 vCPUs (Intel Xeon)"}, {"method": "HSEsol", "program": "our DFT code", "values": {"formation energy": -0.539}, "vCPU_hours": 0.27, "longest_run": "Our DFT code, HSEsol single point with band energies (3 atoms, 7×7×7 k-mesh, bands at 2 k-points): 37 s on 16 vCPUs (Intel Xeon)"}, {"method": "PBE0", "program": "our DFT code", "values": {"formation energy": -0.556}, "vCPU_hours": 0.16, "longest_run": "Our DFT code, PBE0 relaxation (3 atoms, 5×5×5 k-mesh, 4 steps): 18 s on 16 vCPUs (Intel Xeon)"}, {"method": "r²SCAN0", "program": "our DFT code", "values": {"formation energy": -0.615}, "vCPU_hours": 0.19, "longest_run": "Our DFT code, r²SCAN0 relaxation (3 atoms, 5×5×5 k-mesh, 4 steps): 23 s on 16 vCPUs (Intel Xeon)"}, {"method": "r²SCANh", "program": "our DFT code", "values": {"formation energy": -0.59}, "vCPU_hours": 0.16, "longest_run": "Our DFT code, r²SCANh relaxation (3 atoms, 5×5×5 k-mesh, 4 steps): 14 s on 16 vCPUs (AMD EPYC)"}]}, "without_a_value": [{"methods": ["revTPSS in VASP"], "why": "Our set-up doesn't run it."}, {"methods": ["r²SCAN-L in VASP"], "why": "Our set-up doesn't run it."}, {"methods": ["OFR2 in VASP"], "why": "Our set-up doesn't run it."}], "notes_on_the_results": {"notes_on_several_methods": [{"methods": "all", "note": "Its formation energy is from bcc Li (space group Im-3m), hcp Cd (space group P6_3/mmc) and black P (space group Cmce; measured enthalpies usually start from red P or else from white P, which lies higher)."}]}}